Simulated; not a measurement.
{"formula": "AgMg2AlSe4", "space_group": "I-42m", "property": "point defect", "of": {"defect": "Se vacancy"}, "method": {"name": "DD-RSH-CAM supercell at one k-point, with the atoms held where r²SCAN+rVV10 left them after a search in PBEsol, and corrected for its size", "program": "VASP 6.6.1, with our DFT code for the band gap and the permittivities, and pydefect 0.10.1 for the correction", "known_error": "Seven anion vacancies' levels were 0.2 eV from measured ones on average."}, "notes": ["Charges from +2 to −2 were calculated, in a supercell of 48 atoms whose images lie 11.0 Å apart. There, at one mean-value k-point, away from Γ, VASP relaxed 15 defect structures with PBEsol, and then, with r²SCAN+rVV10, the best at each charge that the defect held. A relaxation stops, often at its first step in the second functional, once it is predicted to gain under 4 meV more in the first or 8 meV in the second, and that gain is counted. One that runs out of steps may have up to 50 meV left. The size correction (after Kumagai and Oba) uses a static permittivity of 7.2 to 7.4 by axis.", "Only the nearest neighbours are listed, so longer bonds may be left out.", "The remaining notes are on the crystal's structure and ground state.", "r²SCAN+rVV10 puts Cu's and Ag's filled d levels too high, so such a compound's gap is typically 0.6 to 1.1 eV too narrow, and can close."], "values": {"host_band_gap_eV": 3.7, "stable_charges": [2, 0, -1], "transition_levels": [{"charges": "+2/0", "above_valence_band_eV": 1.76, "below_conduction_band_eV": 1.93}, {"charges": "0/-1", "above_valence_band_eV": 3.39, "below_conduction_band_eV": 0.3}]}, "structure": {"cell": {"a": 5.972, "c": 11.287}, "sites": [["Ag", "2a", 0, 0, 0], ["Mg", "4d", 0, 0.5, 0.25], ["Al", "2b", 0, 0, 0.5], ["Se", "8i", 0.2305, 0.2305, 0.3775]], "relaxed_in": "r²SCAN+rVV10", "starting_structure": "a calculated one from the Alexandria database"}, "ground_state": {"method": "r²SCAN+rVV10", "program": "our DFT code", "energy_above_hull_meV_per_atom": 10, "magnetic_order": "none"}, "notes_on_the_results": {"notes": ["VASP then ran DD-RSH-CAM on six of the defect's structures and on the perfect cell, with the atoms held. Those are the states that were stable in r²SCAN or might become so, and the hybrid hasn't tested any other charge. The valence-band top is the perfect cell's highest level, moved by r²SCAN's step from its k-point to the true top, and the gap of 3.7 eV is DD-RSH-CAM's by our DFT code. DD-RSH-CAM's share of exact exchange falls from 100% at short range to 20% at long range, which is the inverse of the crystal's electronic permittivity, and is half way between at 0.4 Å.", "As the Fermi level rises through the gap, the defect's charge goes from +2 to 0, then −1. (+2/0) lies 1.76 eV above the valence-band top and 1.93 eV below the conduction-band bottom. It takes more than one electron at once (negative U), and there the charge +1 lies 0.35 eV higher. (0/−1) lies 3.39 eV above the valence-band top and 0.30 eV below the conduction-band bottom.", "Counting from the valence-band top, the study from r²SCAN+rVV10's energies, in HSE06's gap of 2.9 eV, has (+2/0) at 0.97 eV; (0/−1) at 2.79 eV. That puts (+2/0) 1.94 eV and (0/−1) 0.12 eV below HSE06's conduction-band bottom.", "At a charge of +2, its nearest Al (at first 2.39 Å away) moves about 0.7 Å outwards, its 2 nearest Mg (at first 2.56 Å away) move about 0.8 Å outwards, and its nearest Ag (at first 2.66 Å away) moves about 0.6 Å outwards. At a charge of 0, one Ag atom nearby moves 1.5 Å towards the site, and then has 1 Al at 2.63 Å, 2 Mg at 2.99 Å and 2 Se at 3.01 Å. At a charge of −1, with one unpaired electron and 46% of the atoms' spin on one Al and one Ag, one Ag atom nearby moves 1.6 Å towards the site, and then has 1 Al at 2.57 Å, 2 Mg at 2.81 Å and 2 Se at 3.09 Å."]}, "run_times": {"this_property": ["Our DFT code, r²SCAN DFPT permittivity and Born charges with their ground state (8 atoms, 75 k-points, further k-points of its own for the field's response): 30 s on 4 vCPUs (Intel Xeon Platinum 8488C).", "Our DFT code, RPA@r²SCAN dielectric matrix at one q-point with its ground state (8 atoms, 4 k-points, 840 empty bands, 150 eV screening cutoff): 21 s on 16 vCPUs (AMD EPYC).", "Our DFT code, DD-RSH-CAM single point (8 atoms, 75 k-points): 43 s on 16 vCPUs (AMD EPYC).", "Our DFT code, DD-RSH-CAM's screened stand-in single point with band energies (8 atoms, 75 k-points, bands at 1 k-point): 55 s on 16 vCPUs (AMD EPYC).", "Our DFT code, r²SCAN single point, 2 runs (8 atoms): 6 s (75 k-points) and 15 s (200 k-points) on 4 vCPUs (Intel Xeon).", "Our DFT code, r²SCAN single point with band energies, 3 runs (8 atoms): from 6 s (75 k-points, bands at 10 k-points) to 13 s (75 k-points, bands at 50 k-points) on 4 vCPUs (Intel Xeon), summing to 28 s.", "Our DFT code, HSE06 single point with band energies (8 atoms, 75 k-points, bands at 1 k-point): 47 s on 16 vCPUs (AMD EPYC).", "Our DFT code, r²SCAN DFPT Γ-point phonons, permittivity and Born charges with their ground state (8 atoms, 75 k-points, further k-points of its own for the field's response): 67 s on 4 vCPUs (Intel Xeon 6975P-C).", "pydefect, finite-size charge corrections, 27 runs: 2 to 3 s each on 4 vCPUs, summing to 64 s.", "Its runs, timed or not, include those on the perfect crystal, and the semilocal search for the defect's structures."]}}